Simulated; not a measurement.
{"reaction": "SnMe3(OMe) → SnHMe3 + HCHO", "what": "β-Hydride elimination from OMe in methoxotrimethyltin, in the gas", "ligands": {"Me": "methyl", "OMe": "methoxo"}, "about": "Each species is calculated as one uncharged molecule in vacuum, in its lowest form found, whatever its form in a real solid, liquid or vapour. Molecules are chosen to fill series, and some have never been made.", "series": ["β-Hydride elimination from OMe in MMe3(OMe), in the gas", "β-Hydride elimination from X in SnMe3X, in the gas", "β-Hydride elimination from OMe in Sn(OMe)Z3, in the gas"], "method": {"program": "The DFT code, in Gaussian basis sets, with all electrons and scalar relativity (X2C).", "structures": "Shapes, conformers and spins were searched with the learned potential OrbMol-v2. The lowest few of each spin were then relaxed in PBE0-D3(BJ), which also gave the harmonic vibrations. That used x2c-TZVPPall on C and H, and the energies' basis on other atoms.", "energies": "Single points on those structures, each with a search for lower electronic states, in x2c-TZVPPall (quadruple zeta from K on) with added diffuse functions, and with no counterpoise correction. Open shells are unrestricted, and so is a singlet where that lowers it. Each species has the spin that is lowest in ωB97M-V, which is the main method. ωB97M(2) is a double hybrid.", "CCSD(T)": "On restricted Hartree–Fock orbitals, in x2c-TZVPPall, plus MP2's change on going to x2c-QZVPPall with added diffuse functions. Hf to Hg instead have cc-pwCVTZ-PP and cc-pwCVQZ-PP, with core potentials. The valence is correlated, with any shells just under it, and the rest is frozen. It isn't extrapolated to a complete basis.", "thermal_terms": "An ideal gas at 1 bar, of rigid rotors with PBE0-D3(BJ)'s unscaled harmonic vibrations. The entropy of modes under about 100 cm⁻¹ is damped by Grimme's formula. Only one conformer counts, so entropies and free energies of floppy molecules are rough. All the methods share these terms, and the spin–orbit shift.", "charges_and_bond_orders": "Intrinsic charges and spin populations come from the DFT code's own form of intrinsic atomic orbitals, and bond orders are Wiberg–Mayer indices in similar orbitals.", "spin_orbit_coupling": "Its shift is that of self-consistent two-component PBE0, in a triple-zeta basis with spin–orbit core potentials on heavy atoms. A light degenerate radical has its first-order lowering instead, and a free F, Cl or Br atom has its hydride's shift plus that lowering (an atom's from the DFT code's built-in PBE atom)."}, "check_against_measurements": "This kind of step is unchecked, as the check had no such case. On 16 measured enthalpies of reductive elimination (of H2, CH4, SiH4 or a halogen, mostly from groups 13 and 14), ωB97M-V is off by a mean of 11 kJ/mol (3.7%), and passes the marks that were set beforehand.", "check_of_the_search": "Of 139 random reactions that were searched again, with 2.5 times the effort and other random starts, 0 of 263 species and 2 of 32 saddles came out over 4 kJ/mol lower. The largest fall in a barrier was 41 kJ/mol (13%). The reaction enthalpies moved by a mean of 0.1 kJ/mol (0.04%). That leaves out 1 whose repeat hadn't ended.", "products_less_reactants": {"enthalpy_at_298_K_kJ_per_mol": {"ωB97M-V": 116.0, "PBE0-D3(BJ)": 123.1, "r²SCAN-D4": 124.9, "ωB97M(2)": 116.4, "CCSD(T)": 115.3}, "agreement": "The 5 values agree on its sign. They span 10 kJ/mol, or 8% of ωB97M-V's.", "its_parts_kJ_per_mol": {"ωB97M-V electronic energy": 135.5, "spin–orbit shift": -0.2, "PBE0-D3(BJ) zero-point energy": -20.2, "heating to 298 K": 0.9}, "PBE0-D3(BJ)_entropy_at_298_K_J_per_mol_K": 138, "ωB97M-V_Gibbs_energy_at_1_bar_kJ_per_mol": {"298 K": 75, "500 K": 44, "700 K": 13}, "D3(BJ)_dispersion's_part_of_PBE0's_value_kJ_per_mol": 7.9}, "barrier": {"path": "One step, in the reactant's spin, in which a hydrogen moves from the ligand's β carbon to the centre, through a four-membered ring. No other mechanism was searched, and one may be faster.", "search": "It's the lowest found in 16 tries with the learned potential OrbMol-v2, refined in PBE0-D3(BJ). Only the potential's own saddle, which lies close by, was followed downhill to both sides.", "check_against_measurements": "This reaction counts as unchecked, as the check had too few cases like it. A check on 9 measured activation energies (of β-hydride elimination from alkyls of B, Al and Ga, and of the decay of SiH4, Si2H6 and GeH4) missed its marks, as only 5 gave a saddle in PBE0. With ωB97M-V added for such saddles, 9 of the same cases give one, and ωB97M-V is off by a mean of 10 kJ/mol (6.3%), and most on Si2H6, whose saddle lies under its products. Its changes between like molecules are 83% off, and too few are clear for a verdict.", "from_the_separate_reactants_to_the_saddle_without_tunnelling": {"enthalpy_at_298_K_kJ_per_mol": {"ωB97M-V": 214.9, "PBE0-D3(BJ)": 205.3, "r²SCAN-D4": 196.9, "ωB97M(2)": 219.5, "CCSD(T)": 219.4}, "agreement": "The 5 values agree on its sign. They span 23 kJ/mol, or 11% of ωB97M-V's.", "its_parts_kJ_per_mol": {"ωB97M-V electronic energy": 231.0, "spin–orbit shift": -0.1, "PBE0-D3(BJ) zero-point energy": -14.2, "heating to 298 K": -1.7}, "PBE0-D3(BJ)_entropy_at_298_K_J_per_mol_K": -14, "ωB97M-V_Gibbs_energy_at_1_bar_kJ_per_mol": {"298 K": 219, "500 K": 221, "700 K": 223}, "D3(BJ)_dispersion's_part_of_PBE0's_value_kJ_per_mol": -1.6}, "saddle_in_PBE0-D3(BJ)": {"imaginary_wavenumber_cm⁻¹": 447, "breaking": [{"bond": "C–H", "length_Å": 1.363, "order": 0.51}, {"bond": "Sn–O", "length_Å": 2.482, "order": 0.14}], "forming": [{"bond": "Sn–H", "length_Å": 1.907, "order": 0.33}], "moving_hydrogen's_intrinsic_charge_e": -0.07, "centre's_intrinsic_charge_e": 1.34, "atoms_Å": "Sn 0.000 0.000 0.000; C -2.023 -0.586 -0.266; H -2.310 -1.306 0.501; H -2.145 -1.005 -1.261; H -2.647 0.303 -0.182; C 0.497 -0.075 2.113; H -0.263 0.439 2.701; H 1.466 0.391 2.292; H 0.544 -1.118 2.434; C 1.654 -0.704 -1.130; H 2.204 -1.456 -0.564; H 1.294 -1.110 -2.072; H 2.306 0.142 -1.341; C -0.229 2.231 -1.344; O -0.462 1.227 -2.107; H 0.044 1.906 -0.049; H 0.713 2.804 -1.470; H -1.060 2.910 -1.066"}}, "rates": {"method": "Transition-state theory for this one path, with no tunnelling or recrossing. It's capped where the step or its reverse would outrun the collisions of hard spheres 5 Å across. It's the forward rate alone, in the high-pressure limit, so a small molecule at a reactor's pressure can be far slower, and a surface far faster. The rates aren't checked against measurements, and an error of 10 kJ/mol changes one 8-fold at 300 °C. The methods share their entropies, whose error can be tenfold too, and isn't in the spread.", "200 °C": {"log10_of_the_rate_per_s": {"ωB97M-V": -11.4, "PBE0-D3(BJ)": -10.3, "r²SCAN-D4": -9.4, "ωB97M(2)": -11.9, "CCSD(T)": -11.9}, "spread_across_methods_in_powers_of_ten": 2.5, "in_ωB97M-V": {"set_by": "the saddle", "ΔH_kJ_per_mol": 214, "log10_of_the_prefactor_of_exp(−ΔH/RT)_per_s": 12.3}}, "300 °C": {"log10_of_the_rate_per_s": {"ωB97M-V": -7.1, "PBE0-D3(BJ)": -6.2, "r²SCAN-D4": -5.5, "ωB97M(2)": -7.5, "CCSD(T)": -7.5}, "spread_across_methods_in_powers_of_ten": 2.1, "in_ωB97M-V": {"set_by": "the saddle", "ΔH_kJ_per_mol": 214, "log10_of_the_prefactor_of_exp(−ΔH/RT)_per_s": 12.4}}, "400 °C": {"log10_of_the_rate_per_s": {"ωB97M-V": -4.1, "PBE0-D3(BJ)": -3.4, "r²SCAN-D4": -2.7, "ωB97M(2)": -4.5, "CCSD(T)": -4.5}, "spread_across_methods_in_powers_of_ten": 1.8, "in_ωB97M-V": {"set_by": "the saddle", "ΔH_kJ_per_mol": 214, "log10_of_the_prefactor_of_exp(−ΔH/RT)_per_s": 12.5}}}, "species": [{"species": "SnMe3(OMe)", "name": "methoxotrimethyltin", "formula": "C4H12OSn", "spin": "singlet", "starts_relaxed": {"by the learned potential": 24, "by DFT, until clearly higher": 2}, "in_PBE0-D3(BJ)": {"bonds_to_the_centre": [{"ligand": "Me", "count": 2, "distances_Å": {"Sn–C": 2.142}, "bond_order": 0.86, "relaxed_force_constant_N_per_m": 213, "ligand's_intrinsic_charge_e": -0.29}, {"ligand": "Me", "count": 1, "distances_Å": {"Sn–C": 2.131}, "bond_order": 0.88, "relaxed_force_constant_N_per_m": 223, "ligand's_intrinsic_charge_e": -0.27}, {"ligand": "OMe", "count": 1, "distances_Å": {"Sn–O": 1.986}, "bond_order": 0.69, "relaxed_force_constant_N_per_m": 294, "ligand's_intrinsic_charge_e": -0.52}], "angles_degrees": {"C–Sn–C": [112, 114], "C–Sn–O": [102, 107]}, "centre's_charge_e": {"intrinsic": 1.38, "Bader": 1.81}, "dipole_moment_D": 2.01, "highest_filled_level_eV": -7.0, "orbital_gap_eV": 6.55, "zero_point_energy_kJ_per_mol": 391.0, "entropy_at_298_K_J_per_mol_K": 450, "strongest_harmonic_infrared_bands_[cm⁻¹,km/mol]": [[540, 102], [781, 166], [1125, 192], [2963, 93], [3065, 78]], "atoms_Å": "Sn 0.000 0.000 0.000; C -1.888 -1.007 -0.114; H -1.854 -1.941 0.447; H -2.132 -1.232 -1.152; H -2.668 -0.372 0.304; C 0.554 0.592 1.971; H -0.239 1.202 2.402; H 1.469 1.180 1.929; H 0.719 -0.279 2.606; C 1.539 -1.040 -1.067; H 1.767 -1.987 -0.576; H 1.215 -1.246 -2.087; H 2.442 -0.431 -1.098; C -0.620 1.782 -2.255; O -0.238 1.749 -0.910; H 0.110 1.293 -2.917; H -1.597 1.309 -2.432; H -0.701 2.825 -2.575"}}, {"species": "SnHMe3", "name": "hydridotrimethyltin", "formula": "C3H10Sn", "spin": "singlet", "starts_relaxed": {"by the learned potential": 16, "by DFT, until clearly higher": 1}, "in_PBE0-D3(BJ)": {"bonds_to_the_centre": [{"ligand": "H", "count": 1, "distances_Å": {"Sn–H": 1.722}, "bond_order": 0.92, "relaxed_force_constant_N_per_m": 208, "ligand's_intrinsic_charge_e": -0.17}, {"ligand": "Me", "count": 3, "distances_Å": {"Sn–C": 2.146}, "bond_order": 0.89, "relaxed_force_constant_N_per_m": 214, "ligand's_intrinsic_charge_e": -0.29}], "angles_degrees": {"C–Sn–C": [110], "C–Sn–H": [109]}, "centre's_charge_e": {"intrinsic": 1.03, "Bader": 1.55}, "dipole_moment_D": 0.58, "highest_filled_level_eV": -7.83, "orbital_gap_eV": 7.56, "zero_point_energy_kJ_per_mol": 300.8, "entropy_at_298_K_J_per_mol_K": 370, "strongest_harmonic_infrared_bands_[cm⁻¹,km/mol]": [[513, 147], [765, 155], [787, 101], [1889, 217], [3155, 43]], "atoms_Å": "Sn 0.000 0.000 0.000; H -1.042 -1.278 0.495; C 1.783 -0.826 -0.864; H 2.446 -0.023 -1.187; H 1.535 -1.443 -1.728; H 2.308 -1.441 -0.134; C -1.004 1.217 -1.455; H -1.919 1.633 -1.033; H -0.357 2.038 -1.764; H -1.262 0.625 -2.333; C 0.515 1.197 1.705; H -0.380 1.625 2.156; H 1.028 0.592 2.452; H 1.176 2.009 1.400"}}, {"species": "HCHO", "name": "formaldehyde", "formula": "CH2O", "smiles": "C=O", "spin": "singlet"}], "run_times": ["search over shapes, conformers and spins, with the learned potential OrbMol-v2, 3 runs (4 to 18 atoms): 12 to 115 s each on 4 vCPUs (AMD EPYC, Intel Xeon).", "PBE0-D3(BJ) relaxations and vibrations, in the DFT code (18 atoms): 166 s on 8 vCPUs (AMD EPYC).", "single points in four functionals, with PBE0's charges and bond orders, in the DFT code, 2 runs (18 atoms): 79 to 91 s each on 8 vCPUs (AMD EPYC).", "PBE0-D3(BJ) relaxations and vibrations, in the DFT code, 2 runs (4 to 14 atoms): 8 to 156 s each on 4 vCPUs (AMD EPYC).", "single points in four functionals, with PBE0's charges and bond orders, in the DFT code, 2 runs (4 to 14 atoms): 11 to 93 s each on 4 vCPUs (AMD EPYC).", "PBE0 single points without and with spin–orbit coupling, in the DFT code, 4 runs (4 to 18 atoms): 3 to 19 s each on 4 vCPUs (AMD EPYC).", "CCSD(T) in a triple-zeta basis, and MP2 in a quadruple-zeta one, in the DFT code, 3 runs (14 to 18 atoms): 51 to 186 s each on 16 vCPUs (AMD EPYC).", "CCSD(T) in a triple-zeta basis, and MP2 in a quadruple-zeta one, in the DFT code (4 atoms): 4 s on 4 vCPUs (AMD EPYC).", "search for the saddle point, with the learned potential OrbMol-v2 (18 atoms): 243 s on 4 vCPUs (AMD EPYC).", "PBE0-D3(BJ) saddle search and vibrations, in the DFT code (18 atoms): 132 s on 8 vCPUs (AMD EPYC)."]}